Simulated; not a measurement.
{"formula": "CuCr2O5", "space_group": "C2/c", "property": "magnetic ordering temperature, exchange couplings and magnons", "method": {"name": "r²SCAN linear response, with a classical Monte Carlo", "program": "The DFT code and UppASD 6.0.2", "known_error": "On insulators it came within a fifth of the measured ordering temperature for 10 of 16 in our first test, but within a quarter for only 3 of 11 in a second, where it gave 0.5 to 5 times the measured one."}, "notes": ["The spins are turned slightly, with all the electrons free to relax, and the energy is mapped on E = −Σ J e·e over pairs of unit vectors, so a positive J favours parallel spins.", "The response is on a k-mesh of 588 points, with 172 empty bands and a smearing of 0.1 eV.", "The response leaves out the U with which the crystal was relaxed.", "The Curie–Weiss temperature is much rougher than an ordering temperature, and can have the wrong sign where couplings compete.", "An element's sites are numbered as they come in the structure.", "The remaining notes are on the crystal's structure and ground state.", "In our tests on ten oxides and oxychlorides of divalent Cu, the gap in r²SCAN with a U missed measured ones by 0.4 eV on average, and was from 1.0 too narrow to 0.4 too wide.", "r²SCAN+U can choose the wrong magnetic order, or give one to a crystal that really has none."], "structure": {"cell": {"a": 10.276, "b": 4.888, "c": 6.99, "beta": 115.53}, "sites": [["Cu", "4a", 0, 0, 0], ["Cr", "8f", 0.1865, 0.4989, 0.3739], ["O", "4e", 0, 0.3946, 0.25], ["O", "8f", 0.1351, 0.1574, 0.9379], ["O", "8f", 0.1961, 0.3076, 0.6304]], "relaxed_in": "r²SCAN+U (U = 3 eV on Cu and 1 eV on Cr)", "starting_structure": "a calculated one from the Open Quantum Materials Database"}, "values": {"curie_temperature_K": null}, "ground_state": {"method": "r²SCAN+U", "program": "dft", "energy_above_hull_meV_per_atom": 124, "magnetic_order": "ferrimagnetic"}, "notes_on_the_results": {"notes": ["Since this calculation closes the gap, none of the figures below is given as a value.", "In this calculation it is a metal, although the ground state has a gap, so what follows are a metal's couplings and may be far from the insulator's. Its spins are Cr 1.50 μB, with what they induce around them. The moments on Cu (0.55 μB), O1 (0.29 μB), O2 (0.11 μB) and O3 (0.11 μB) count as induced, and not as spins.", "The chief couplings in meV, each with the first atom's number of such neighbours: Cr–Cr +11.2 (1 at 2.96 Å), +24.6 (1 at 2.98 Å), +141.7 (1 at 3.46 Å), +6.1 (2 at 3.50 Å), +13.6 (2 at 3.55 Å), +2.4 (2 at 4.89 Å).", "All of one atom's couplings add up to: Cr +250 meV. The model fades them out between 7 and 14 Å, and each sum is of the faded ones, though the chief couplings are given whole.", "In the model this order is stable against every small turn, so no spiral, canting or other order lies lower.", "In a classical Monte Carlo (UppASD) it orders at 554 K, against 967 K in mean field. The Curie–Weiss temperature is +967 K.", "Magnons, by UppASD's linear spin-wave theory without anisotropy: their band is 596 meV wide, and the stiffness D of ħω = Dq² is 567 meV Å², the geometric mean of three principal values that run from 390 to 830. That is an exchange stiffness A of 8.6 pJ/m. The higher magnons would be broadened by the electrons' spin flips."]}, "run_times": {"this_property": ["r²SCAN single point (16 atoms, 100 k-points, spin-polarised, light settings): 44 s on 4 vCPUs (Intel Xeon).", "r²SCAN single point with exchange couplings (16 atoms, 588 k-points, spin-polarised): 3.1 h on 16 vCPUs (Intel Xeon).", "UppASD, classical Heisenberg Monte Carlo temperature scan with the model's ground state and spin waves (4 spins and 570 couplings per cell, supercells of some thousands of spins): 15 s on 16 vCPUs (Intel Xeon).", "Together these used 50 vCPU-hours."]}}